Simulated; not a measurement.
{"formula": "PdP2O6", "space_group": "Pmna", "property": "band gap under pressure", "method": {"name": "r²SCAN, from cells of slightly less and more volume with the shape and atoms relaxed, at 0 K", "program": "dft", "known_error": "In our tests of r²SCAN on nine mostly stiff crystals without moments, the gap's dE/d ln V was on average 1.0 eV from the measured one and its dE/dP 7 meV per GPa, though a soft crystal's error per GPa can be many times that."}, "notes": ["The remaining notes are on the crystal's structure and ground state.", "In our tests on compounds of Rh, Ir, Pd, Pt or Au with oxygen or a halogen, the gap in r²SCAN was typically 30 to 50% narrower than HSE06's, which may itself be too wide."], "caution": "Some of these results are doubtful; see the notes after them.", "structure": {"cell": {"a": 12.495, "b": 4.582, "c": 4.271}, "sites": [["Pd", "2a", 0, 0, 0], ["P", "4f", 0.1722, 0.5, 0], ["O", "4g", 0.25, 0.3523, 0.25], ["O", "8i", 0.1135, 0.2642, 0.8287]], "relaxed_in": "r²SCAN", "starting_structure": "a measured one from the Crystallography Open Database"}, "values": {"gap_slope_with_pressure_meV_per_GPa": 22.9, "gap_slope_with_log_volume_eV": -0.64, "least_direct_gap_slope_with_log_volume_eV": -1.19, "hydrostatic_bulk_modulus_GPa": 28.0}, "ground_state": {"method": "r²SCAN", "program": "dft", "energy_above_hull_meV_per_atom": 0, "band_gap_eV": 2.21, "magnetic_order": "none"}, "notes_on_the_results": {"notes": ["With 2% less and more volume (steps of 0.02 in ln V), and the shape and atoms relaxed, the pressure changes by +0.58 and −0.54 GPa, which is a bulk modulus of 28.0 GPa. Each 1% of volume changes a by −0.04%, b by 0.51% and c by 0.52%.", "The r²SCAN gap changes by +13 meV when squeezed and by −13 meV when stretched, so dE/d ln V is −0.64 eV and dE/dP is 22.9 meV per GPa.", "The least direct gap changes by +24 meV when squeezed and by −24 meV when stretched, so its dE/d ln V is −1.19 eV and its dE/dP is 42.5 meV per GPa.", "A slope of under 1 eV in the volume is within the method's error, so even its sign is unsure."]}, "run_times": {"this_property": ["r²SCAN relaxation in a fixed cell, 6 runs (18 atoms, 168 k-points): from 9 s (1 step) to 34 s (7 steps) on 16 vCPUs, summing to 2.4 min.", "r²SCAN single point with band energies, 3 runs (18 atoms, 40 k-points, bands at 38 k-points): 11 to 13 s each on 4 vCPUs (AMD EPYC), summing to 36 s.", "Together these used 41 vCPU-minutes."]}}